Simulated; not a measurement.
{"property": "migration barrier of a dopant or an impurity", "host": "Sc2O3", "host_structure": "bixbyite", "guest": "Ru", "defect": "interstitial Ru", "charge": 2, "unpaired_electrons": 0, "choice_of_charge": "A rough first look in r²SCAN tried the charges +4, +3, +2 and +1. This one was taken as the lowest of those over part of the gap. It needn't be the stable one at a given Fermi level.", "definition": "The highest point of the lowest path that was found on which the guest can travel without end in at least one direction, counted from the defect's lowest form (a form is a relaxed local minimum), at a fixed charge and spin. As for diffusion in equilibrium, the path needn't pass through that form, though a guest that starts there has to get out of it first. The guest may take a host atom's site while that atom stays beside it (within 3.3 Å for the lowest form, unless the path has a lower one, and about 4.7 Å on the way, or 0.3 Å more in the larger cell). It leaves out the energy to form the defect, and any trapping at others.", "method": "Plane-wave PAW DFT in our DFT code, on the host's r²SCAN lattice, with the supercell fixed and all atoms free. Forms were relaxed from many starts and joined by climbing-image elastic bands, in r²SCAN at 420 eV, in 80 sites with one mean-value k-point. The search then went on from its low forms and hops in 320 sites with the Γ point. In all it took 243 relaxations and 148 bands in r²SCAN. r²SCAN's barrier is from single points on the deciding structures, at 520 eV with one mean-value k-point. HSE06's adds to each of those the change from r²SCAN to HSE06 in the 80-site cell, where both relaxed the forms and the bands. HSE06 had no search of its own. The barrier has no spin polarisation. Single points at 420 eV, with the searches' k-points, then tested the lowest form and the highest saddle against r²SCAN's triplet and, if that lay under 2.5 eV above, against a start with opposite spins. Warnings about magnetism can come from those. A charged cell has a uniform background, and no correction, which would nearly cancel in a barrier. There is no zero-point, thermal, spin–orbit or added dispersion term.", "known_errors": "Against measured barriers of interstitials, r²SCAN missed 13 in covalent semiconductors, mostly silicon, by 0.11 eV on average (at worst 0.75 too low); 5 of H, Li and He in TiO₂, SnO₂ and In₂O₃ by 0.42 eV on average (at worst 1.15 too low); and 10 loosely measured ones, most in nitrides, by 0.43 eV on average (at worst 1.15 too low). HSE06 did about as well. None was of a halogen or in HfO₂, ZrO₂ or Al₂O₃, and a measured barrier can include trapping or be along a harder direction. The search can miss a lower form or path. A second one, with other random starts and twice the effort, moved 3 of 97 barriers by over 0.1 eV. VASP, on the same structures, came within 0.02 eV of 18 r²SCAN barriers of closed-shell defects in hosts with a gap, on average, and 0.11 at worst.", "doubts": ["Some of these results are doubtful; see the notes after them."], "migration_barrier_eV": {"r2SCAN": 3.6, "HSE06": 3.71}, "r2SCAN_barrier_is_for_travel": "in all three dimensions", "directions": {"about": "These are r²SCAN's as relaxed, and those by extent count from form A. Directions and planes are in the conventional cell, and stand for their equivalents, which together may span more dimensions than one path does. All but the lowest had a lighter search, and so are upper bounds.", "r2SCAN_barriers_by_extent_of_travel_eV": {"in all three dimensions": 3.6}}, "path": {"about": "Structures and energies here are r²SCAN's as relaxed, before the final single points, and energies count from form A. A letter stands for all of a form's copies by symmetry, and a hop may be taken either way. Up to five of the lowest forms are listed, with those on the path. Other atoms than those named may lie well off their sites.", "forms": {"A": {"r2SCAN_energy_eV": 0.0, "is": "Ru between the sites. Nearest to the guest are 6 O at 2.10 Å."}, "B": {"r2SCAN_energy_eV": 0.2, "is": "Ru between the sites. Nearest to the guest are 6 O at 2.11 to 2.15 Å and 4 Sc at 2.51 to 2.56 Å."}, "C": {"r2SCAN_energy_eV": 1.92, "is": "Ru between the sites. Nearest to the guest are 6 O at 2.06 to 2.11 Å and 1 Sc at 2.40 Å."}, "D": {"r2SCAN_energy_eV": 2.21, "is": "Ru on a site of Sc, with a displaced Sc atom 2.3 Å from it. Nearest to the guest are 3 O at 2.06 Å, 3 O at 2.27 Å and 1 Sc at 2.29 Å."}, "E": {"r2SCAN_energy_eV": 2.78, "is": "Ru on a site of Sc, with a displaced Sc atom 2.4 Å from it. Nearest to the guest are 6 O at 2.06 to 2.39 Å and 1 Sc at 2.39 Å."}}, "hops": [{"hop": 1, "between": ["B", "C"], "largest_moves": "Ru by 2.3 Å", "r2SCAN_energies_along_it_eV": [0.2, 1.28, 2.56, 2.89, 3.6, 3.37, 3.13, 2.93, 2.95, 2.64, 1.92], "is_the_highest": true, "its_moments_or_occupations_change_on_the_way": true}], "a_sequence_of_hops_that_repeats": [1, 1], "at_the_highest_saddle": "Nearest to the guest are 4 O at 1.90 to 2.17 Å.", "r2SCAN_top_of_the_lowest_path_found_that_passes_through_A_as_relaxed_eV": 4.02}, "other_spins_with_energies_over_this_lowest_form": [{"unpaired_electrons": 2, "lowest_form_eV": {"r2SCAN": 1.55, "HSE06": 1.61}, "top_of_its_path_eV": {"r2SCAN": 3.01, "HSE06": 3.08}}], "r2SCAN_as_relaxed_by_sites_in_the_supercell_eV": {"80": 3.67, "320": 3.6, "80, for the larger cell's form and saddle": 3.7}, "structures": {"about": "The cells are the host's r²SCAN ones. The atoms are those within 4.5 Å of the guest, in Å from it, as r²SCAN relaxed them. The saddle needn't lie beside the lowest form.", "space_group": "Ia-3 (206)", "conventional_cell_ang": [[9.835, 0.0, 0.0], [0.0, 9.835, 0.0], [0.0, 0.0, 9.835]], "supercell_ang": [[-9.835, 9.835, 9.835], [9.835, -9.835, 9.835], [9.835, 9.835, -9.835]], "lowest_form": ["Ru 0.00 0.00 0.00", "O 1.43 1.15 1.03", "O -1.15 1.03 1.43", "O 1.15 -1.03 -1.43", "O -1.03 1.43 -1.15", "O 1.03 -1.43 1.15", "O -1.43 -1.15 -1.03", "Sc 0.00 2.63 0.35", "Sc 2.63 -0.35 0.00", "Sc -0.35 0.00 -2.63", "Sc 0.35 0.00 2.63", "Sc 0.00 -2.63 -0.35", "Sc -2.63 0.35 0.00", "O 3.42 1.18 -1.06", "O 1.06 3.42 -1.18", "O 1.18 1.06 -3.42", "O -1.18 -1.06 3.42", "O -1.06 -3.42 1.18", "O -3.42 -1.18 1.06", "O 3.77 -1.08 1.54", "O 1.08 1.54 3.77", "O -1.54 3.77 1.08", "O -1.08 -1.54 -3.77", "O 1.54 -3.77 -1.08", "O -3.77 1.08 -1.54", "Sc 2.47 2.47 -2.47", "Sc -2.47 -2.47 2.47", "Sc 2.47 2.48 2.47", "Sc 2.48 -2.47 -2.48", "Sc 2.47 -2.48 2.48", "Sc -2.48 2.47 2.48", "Sc -2.47 2.48 -2.48", "Sc -2.48 -2.48 -2.47", "O 1.18 3.88 1.52", "O 3.88 -1.52 -1.18", "O -1.52 1.18 -3.88", "O 1.52 -1.18 3.88", "O -1.18 -3.88 -1.52", "O -3.88 1.52 1.18"], "highest_saddle": ["Ru 0.00 0.00 0.00", "O 1.50 0.93 0.71", "O -0.85 0.51 -1.79", "O -1.31 -1.58 0.25", "O 1.41 -1.65 -0.09", "Sc 0.84 -1.14 -2.00", "O -0.62 0.79 2.51", "Sc 0.33 2.42 1.58", "Sc -2.21 -0.53 1.83", "O -0.93 2.89 -0.06", "Sc 0.24 -2.64 1.47", "O 1.90 0.53 -2.39", "Sc 2.88 -0.55 1.19", "Sc -2.51 1.88 -0.95", "O -3.26 0.40 0.31", "Sc 2.49 1.98 -0.97", "O -0.82 -2.07 -2.58", "O 1.71 -1.50 2.61", "O -0.99 -1.91 2.96", "Sc -1.87 -3.09 -1.04", "Sc 0.39 1.60 -3.48", "Sc -2.21 -0.61 -3.10", "O 1.71 3.50 0.32", "Sc 0.32 -0.53 3.92", "O 3.99 0.85 -0.05", "O 1.26 3.10 -2.36", "O -0.64 -4.18 0.38", "O -3.39 -1.97 -1.94", "O -3.62 0.74 -2.37"]}, "notes_on_the_results": {"doubts": ["At the highest saddle the closed shell isn't the lowest electronic state. With opposite spins free to part, and no net moment, a single point is lower in r²SCAN by 0.20 eV; in HSE06, on r²SCAN's structure in the smaller cell, by 0.11 eV; in HSE06, at its own highest saddle in the smaller cell, by 0.09 eV. In r²SCAN a state with two unpaired electrons is 0.30 eV lower than the closed shell. The barrier as calculated is the closed shell's, and so may be too high.", "If the spin changes on the way, to 2 unpaired electrons, the barrier in r²SCAN could be as low as 3.01 eV. The crossing between the spins wasn't calculated.", "If the spin changes on the way, to 2 unpaired electrons, the barrier in HSE06 could be as low as 3.08 eV. The crossing between the spins wasn't calculated."]}, "warnings_in_any_run_including_those_set_aside": {"cutoff_below_recommended": "The cutoff of 420 eV is below the recommended 500 eV.", "changed_orbitals": "An atom's p, d or f electrons moved to other orbitals or atoms between two SCF runs.", "neb_electronic_states": "The barrier may be based on energies from two different electronic states.", "neb_end_point": "The last end point is at least 0.416 eV higher than another geometry on the same side of the energy maximum, so the barrier from this end point is underestimated.", "lost_moment": "An atom or the cell lost its initial magnetic moment.", "changed_spin": "The magnetic moment of an atom or the cell changed by 0.5 Bohr magnetons between two SCF runs."}, "run_times": ["a first look at one charge, with several r²SCAN relaxations side by side, in our DFT code (81 atoms): 412 s on 16 vCPUs (AMD EPYC).", "a stretch of the search, which is many r²SCAN relaxations and elastic bands, in our DFT code, 7 runs (81 to 321 atoms): 1,859 to 7,306 s each on 16 vCPUs (AMD EPYC).", "r²SCAN single point, in our DFT code, 7 runs (81 atoms): 10 to 35 s each on 16 vCPUs (AMD EPYC, Intel Xeon).", "r²SCAN single point, at the higher cutoff and on the finer mesh, in our DFT code, 5 runs (321 atoms): 150 to 432 s each on 16 vCPUs (AMD EPYC).", "relaxations in r²SCAN and then in HSE06, in our DFT code, 3 runs (81 atoms): 67 to 218 s each on 16 vCPUs (AMD EPYC).", "elastic bands in r²SCAN and then in HSE06, with their ends' relaxations, in our DFT code, 2 runs (81 atoms): 1,154 to 1,757 s each on 16 vCPUs (AMD EPYC).", "HSE06 single point, in our DFT code, 2 runs (81 atoms): 55 to 184 s each on 16 vCPUs (AMD EPYC).", "r²SCAN single points that test a closed shell against spin-polarised states, in our DFT code (321 atoms): 675 s on 16 vCPUs (AMD EPYC).", "r²SCAN and HSE06 single points that test a closed shell against spin-polarised states, in our DFT code, 2 runs (81 atoms): 347 to 379 s each on 16 vCPUs (AMD EPYC).", "a stretch of the search, which is many r²SCAN relaxations and elastic bands, in our DFT code (321 atoms): 5,018 s on 32 vCPUs (AMD EPYC)."]}